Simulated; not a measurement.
{"series": "the reactions of one O vacancy (at O102, a vacancy of O) in a stack of amorphous SiO₂ on β-Ga₂O₃(-201), by the reagent", "what_changes": "the reagent", "about": "These values are gathered from the members' own records, and the series may have further members that aren't given here. A pair of members is compared in the methods that have both. The methods disagree on it if two put it in opposite orders, each by more than any stated margin, and it's otherwise too close to tell if one is within that margin. Signs are counted likewise. A percentage is null where the mean size is within the margin. Agreement between methods doesn't show that they're right.", "quantities": [{"quantity": "the barrier from the start, in eV", "methods_and_checks": [{"for": ["H that leaves", "a proton that strips its H"], "about": "Plane-wave PAW DFT, with waves that fade out about a cutoff of 510 eV and end at 561, the one k-point (¼, ¼, ¼) and 0.01 eV of Gaussian smearing. A learned potential proposed each route, and r²SCAN and HSE06 each relaxed its ends and its elastic band, unless a member's note says otherwise. The other hybrids are single points on HSE06's path, and the other functionals on r²SCAN's. Each member has its own lowest route, so the partner atoms can differ, as well as what the series changes. A route has a start and an end. Each is this route's own local minimum, with the reactants or the products side by side, and their lowest form can lie well under it. Against 10 measured activation energies of H₂'s reaction with dangling bonds and of the H's loss, with zero-point terms, HSE06 was 0.35 eV off on average (16% of their size). That missed our marks, but beat predicting no change between like cases. The others' mean misses were: HISS 0.36 eV (17%), r²SCAN 0.39 eV (18%). At the Si and Ge of a channel, its barriers counted from H₂ in the gas were on average 0.33 eV too low (21%), and its energies to free an H atom 0.48 eV too high (18%). Some of the measured barriers count from H₂ dissolved in the oxide, which could move that first error by 0.1 eV (6%) either way. Those are all in Si, SiGe, SiC or SiO₂, and no other material's, passivant's or step's energy was checked. On amorphous SiO₂ on β-Ga₂O₃(-201): In HSE06 the clean stack has filled states on O up to 0.4 eV over the crystal's valence edge, which can take a hole from a defect."}, {"for": ["H₂"], "about": "Plane-wave PAW DFT, with waves that fade out about a cutoff of 510 eV and end at 561, the one k-point (¼, ¼, ¼) and 0.01 eV of Gaussian smearing. A learned potential proposed each route, and r²SCAN and HSE06 each relaxed its ends and its elastic band, unless a member's note says otherwise. The other hybrids are single points on HSE06's path, and the other functionals on r²SCAN's. Each member has its own lowest route, so the partner atoms can differ, as well as what the series changes. A route has a start and an end. Each is this route's own local minimum, with the reactants or the products side by side, and their lowest form can lie well under it. A site alone was relaxed once from the clean stack's structure, with no search for lower forms. Against 10 measured activation energies of H₂'s reaction with dangling bonds and of the H's loss, with zero-point terms, HSE06 was 0.35 eV off on average (16% of their size). That missed our marks, but beat predicting no change between like cases. The others' mean misses were: HISS 0.36 eV (17%), r²SCAN 0.39 eV (18%). At the Si and Ge of a channel, its barriers counted from H₂ in the gas were on average 0.33 eV too low (21%), and its energies to free an H atom 0.48 eV too high (18%). Some of the measured barriers count from H₂ dissolved in the oxide, which could move that first error by 0.1 eV (6%) either way. Those are all in Si, SiGe, SiC or SiO₂, and no other material's, passivant's or step's energy was checked. On amorphous SiO₂ on β-Ga₂O₃(-201): In HSE06 the clean stack has filled states on O up to 0.4 eV over the crystal's valence edge, which can take a hole from a defect."}], "members": [{"member": "H that leaves", "note": "The step is H in the O vacancy → the vacancy + H on a nearby anion, in a cell of charge +1.", "HSE06": 2.14, "HISS": 2.29, "r²SCAN": 2.19}, {"member": "H₂", "note": "The step is the O vacancy + H₂ → 2 H on its cations.", "HSE06": 0.46, "HISS": 0.49, "r²SCAN": 0.38, "r²SCAN+rVV10": 0.38, "RPBE": 0.46}, {"member": "a proton that strips its H", "note": "The step is H in the O vacancy + H on a nearby anion → the vacancy + H₂, in a cell of charge +2. The two paths differ in whether Ga47–H250 changes, so some of the functionals' spread may come from that.", "HSE06": 0.63, "HISS": 0.66, "r²SCAN": 0.54}], "agreement": {"margin": 0.05, "all methods": {"on_each_member's_sign": {"agree": 3, "disagree": 0}, "on_each_pair's_order": {"agree": 3, "disagree": 0}}, "HISS against HSE06": {"on_each_member's_sign": {"agree": 3, "disagree": 0}, "on_each_pair's_order": {"agree": 3, "disagree": 0}, "mean_difference": 0.07, "mean_absolute_difference_as_percent_of_the_mean_size": 6.5, "mean_absolute_difference_in_changes_between_members_as_percent_of_their_mean_size": 7.1}, "r²SCAN against HSE06": {"on_each_member's_sign": {"agree": 3, "disagree": 0}, "on_each_pair's_order": {"agree": 3, "disagree": 0}, "mean_difference": -0.04, "mean_absolute_difference_as_percent_of_the_mean_size": 6.8, "mean_absolute_difference_in_changes_between_members_as_percent_of_their_mean_size": 8.3}}}, {"quantity": "the reverse barrier, in eV", "methods_and_checks": [{"for": ["H that leaves", "a proton that strips its H"], "about": "Plane-wave PAW DFT, with waves that fade out about a cutoff of 510 eV and end at 561, the one k-point (¼, ¼, ¼) and 0.01 eV of Gaussian smearing. A learned potential proposed each route, and r²SCAN and HSE06 each relaxed its ends and its elastic band, unless a member's note says otherwise. The other hybrids are single points on HSE06's path, and the other functionals on r²SCAN's. Each member has its own lowest route, so the partner atoms can differ, as well as what the series changes. A route has a start and an end. Each is this route's own local minimum, with the reactants or the products side by side, and their lowest form can lie well under it. Against 10 measured activation energies of H₂'s reaction with dangling bonds and of the H's loss, with zero-point terms, HSE06 was 0.35 eV off on average (16% of their size). That missed our marks, but beat predicting no change between like cases. The others' mean misses were: HISS 0.36 eV (17%), r²SCAN 0.39 eV (18%). At the Si and Ge of a channel, its barriers counted from H₂ in the gas were on average 0.33 eV too low (21%), and its energies to free an H atom 0.48 eV too high (18%). Some of the measured barriers count from H₂ dissolved in the oxide, which could move that first error by 0.1 eV (6%) either way. Those are all in Si, SiGe, SiC or SiO₂, and no other material's, passivant's or step's energy was checked. On amorphous SiO₂ on β-Ga₂O₃(-201): In HSE06 the clean stack has filled states on O up to 0.4 eV over the crystal's valence edge, which can take a hole from a defect."}, {"for": ["H₂"], "about": "Plane-wave PAW DFT, with waves that fade out about a cutoff of 510 eV and end at 561, the one k-point (¼, ¼, ¼) and 0.01 eV of Gaussian smearing. A learned potential proposed each route, and r²SCAN and HSE06 each relaxed its ends and its elastic band, unless a member's note says otherwise. The other hybrids are single points on HSE06's path, and the other functionals on r²SCAN's. Each member has its own lowest route, so the partner atoms can differ, as well as what the series changes. A route has a start and an end. Each is this route's own local minimum, with the reactants or the products side by side, and their lowest form can lie well under it. A site alone was relaxed once from the clean stack's structure, with no search for lower forms. Against 10 measured activation energies of H₂'s reaction with dangling bonds and of the H's loss, with zero-point terms, HSE06 was 0.35 eV off on average (16% of their size). That missed our marks, but beat predicting no change between like cases. The others' mean misses were: HISS 0.36 eV (17%), r²SCAN 0.39 eV (18%). At the Si and Ge of a channel, its barriers counted from H₂ in the gas were on average 0.33 eV too low (21%), and its energies to free an H atom 0.48 eV too high (18%). Some of the measured barriers count from H₂ dissolved in the oxide, which could move that first error by 0.1 eV (6%) either way. Those are all in Si, SiGe, SiC or SiO₂, and no other material's, passivant's or step's energy was checked. On amorphous SiO₂ on β-Ga₂O₃(-201): In HSE06 the clean stack has filled states on O up to 0.4 eV over the crystal's valence edge, which can take a hole from a defect."}], "members": [{"member": "H that leaves", "note": "The step is H in the O vacancy → the vacancy + H on a nearby anion, in a cell of charge +1.", "HSE06": 1.47, "HISS": 1.58, "r²SCAN": 1.42}, {"member": "H₂", "note": "The step is the O vacancy + H₂ → 2 H on its cations.", "HSE06": 1.49, "HISS": 1.74, "r²SCAN": 1.41, "r²SCAN+rVV10": 1.4, "RPBE": 1.05}, {"member": "a proton that strips its H", "note": "The step is H in the O vacancy + H on a nearby anion → the vacancy + H₂, in a cell of charge +2. The two paths differ in whether Ga47–H250 changes, so some of the functionals' spread may come from that.", "HSE06": 0.36, "HISS": 0.46, "r²SCAN": 0.34}], "agreement": {"margin": 0.05, "all methods": {"on_each_member's_sign": {"agree": 3, "disagree": 0}, "on_each_pair's_order": {"agree": 2, "disagree": 0, "too_close_to_tell": 1}}, "HISS against HSE06": {"on_each_member's_sign": {"agree": 3, "disagree": 0}, "on_each_pair's_order": {"agree": 2, "disagree": 0, "too_close_to_tell": 1}, "mean_difference": 0.153, "mean_absolute_difference_as_percent_of_the_mean_size": 13.9, "mean_absolute_difference_in_changes_between_members_as_percent_of_their_mean_size": 13.3}, "r²SCAN against HSE06": {"on_each_member's_sign": {"agree": 3, "disagree": 0}, "on_each_pair's_order": {"agree": 2, "disagree": 0, "too_close_to_tell": 1}, "mean_difference": -0.05, "mean_absolute_difference_as_percent_of_the_mean_size": 4.5, "mean_absolute_difference_in_changes_between_members_as_percent_of_their_mean_size": 5.3}}}, {"quantity": "the reaction energy, in eV", "methods_and_checks": [{"for": ["H that leaves", "a proton that strips its H"], "about": "Plane-wave PAW DFT, with waves that fade out about a cutoff of 510 eV and end at 561, the one k-point (¼, ¼, ¼) and 0.01 eV of Gaussian smearing. A learned potential proposed each route, and r²SCAN and HSE06 each relaxed its ends and its elastic band, unless a member's note says otherwise. The other hybrids are single points on HSE06's path, and the other functionals on r²SCAN's. Each member has its own lowest route, so the partner atoms can differ, as well as what the series changes. A route has a start and an end. Each is this route's own local minimum, with the reactants or the products side by side, and their lowest form can lie well under it. Against 10 measured activation energies of H₂'s reaction with dangling bonds and of the H's loss, with zero-point terms, HSE06 was 0.35 eV off on average (16% of their size). That missed our marks, but beat predicting no change between like cases. The others' mean misses were: HISS 0.36 eV (17%), r²SCAN 0.39 eV (18%). At the Si and Ge of a channel, its barriers counted from H₂ in the gas were on average 0.33 eV too low (21%), and its energies to free an H atom 0.48 eV too high (18%). Some of the measured barriers count from H₂ dissolved in the oxide, which could move that first error by 0.1 eV (6%) either way. Those are all in Si, SiGe, SiC or SiO₂, and no other material's, passivant's or step's energy was checked. On amorphous SiO₂ on β-Ga₂O₃(-201): In HSE06 the clean stack has filled states on O up to 0.4 eV over the crystal's valence edge, which can take a hole from a defect."}, {"for": ["H₂"], "about": "Plane-wave PAW DFT, with waves that fade out about a cutoff of 510 eV and end at 561, the one k-point (¼, ¼, ¼) and 0.01 eV of Gaussian smearing. A learned potential proposed each route, and r²SCAN and HSE06 each relaxed its ends and its elastic band, unless a member's note says otherwise. The other hybrids are single points on HSE06's path, and the other functionals on r²SCAN's. Each member has its own lowest route, so the partner atoms can differ, as well as what the series changes. A route has a start and an end. Each is this route's own local minimum, with the reactants or the products side by side, and their lowest form can lie well under it. A site alone was relaxed once from the clean stack's structure, with no search for lower forms. Against 10 measured activation energies of H₂'s reaction with dangling bonds and of the H's loss, with zero-point terms, HSE06 was 0.35 eV off on average (16% of their size). That missed our marks, but beat predicting no change between like cases. The others' mean misses were: HISS 0.36 eV (17%), r²SCAN 0.39 eV (18%). At the Si and Ge of a channel, its barriers counted from H₂ in the gas were on average 0.33 eV too low (21%), and its energies to free an H atom 0.48 eV too high (18%). Some of the measured barriers count from H₂ dissolved in the oxide, which could move that first error by 0.1 eV (6%) either way. Those are all in Si, SiGe, SiC or SiO₂, and no other material's, passivant's or step's energy was checked. On amorphous SiO₂ on β-Ga₂O₃(-201): In HSE06 the clean stack has filled states on O up to 0.4 eV over the crystal's valence edge, which can take a hole from a defect."}], "members": [{"member": "H that leaves", "note": "The step is H in the O vacancy → the vacancy + H on a nearby anion, in a cell of charge +1.", "HSE06": 0.66, "HISS": 0.71, "r²SCAN": 0.77}, {"member": "H₂", "note": "The step is the O vacancy + H₂ → 2 H on its cations.", "HSE06": -1.03, "HISS": -1.24, "r²SCAN": -1.03, "r²SCAN+rVV10": -1.02, "RPBE": -0.59}, {"member": "a proton that strips its H", "note": "The step is H in the O vacancy + H on a nearby anion → the vacancy + H₂, in a cell of charge +2. The two paths differ in whether Ga47–H250 changes, so some of the functionals' spread may come from that.", "HSE06": 0.27, "HISS": 0.21, "r²SCAN": 0.21}], "agreement": {"margin": 0.05, "all methods": {"on_each_member's_sign": {"agree": 3, "disagree": 0}, "on_each_pair's_order": {"agree": 3, "disagree": 0}}, "HISS against HSE06": {"on_each_member's_sign": {"agree": 3, "disagree": 0}, "on_each_pair's_order": {"agree": 3, "disagree": 0}, "mean_difference": -0.0733, "mean_absolute_difference_as_percent_of_the_mean_size": 16.3, "mean_absolute_difference_in_changes_between_members_as_percent_of_their_mean_size": 15.4}, "r²SCAN against HSE06": {"on_each_member's_sign": {"agree": 3, "disagree": 0}, "on_each_pair's_order": {"agree": 3, "disagree": 0}, "mean_difference": 0.0167, "mean_absolute_difference_as_percent_of_the_mean_size": 8.7, "mean_absolute_difference_in_changes_between_members_as_percent_of_their_mean_size": 10.1}}}]}